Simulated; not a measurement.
{"formula": "ZnBeSe2", "space_group": "I-42d", "property": "point defect", "of": {"defect": "Se on Zn's site"}, "method": {"name": "r²SCAN supercell at one k-point, searched from several starting structures in PBEsol, corrected for its size, and set against HSE06's band edges", "program": "VASP 6.6.1, with our DFT code for the band edges and the permittivity, and pydefect 0.10.1 for the correction", "known_error": "This sort of defect wasn't checked systematically, but donors' levels deeper than 0.1 eV were 0.4 eV from measured ones on average, and anion vacancies' 0.6 eV; formation energies were 0.5 eV off for Schottky and Frenkel pairs, nearly all in halides, and a like calculation of neutral oxygen vacancies was 0.8 eV off."}, "notes": ["Charges from +4 to −2 were calculated, in a supercell of 48 atoms whose images lie 10.1 Å apart. There, at one mean-value k-point, away from Γ, VASP relaxed 26 defect structures with PBEsol, and then, with r²SCAN, the best at each charge that the defect held. A relaxation stops, often at its first step in the second functional, once it is predicted to gain under 4 meV more in the first or 8 meV in the second, and that gain is counted. One that runs out of steps may have up to 50 meV left. The size correction (after Kumagai and Oba) uses a static permittivity of 8.6 to 8.7 by axis.", "The remaining notes are on the crystal's structure and ground state.", "The gap in r²SCAN is typically 20 to 30% too narrow, by our tests."], "caution": "Some of these results are doubtful; see the notes after them.", "values": {"host_band_gap_eV": 3.61, "stable_charges": [2, 1, 0, -1, -2], "transition_levels": [{"charges": "+2/+1", "above_valence_band_eV": 0.21, "below_conduction_band_eV": 3.4}, {"charges": "+1/0", "above_valence_band_eV": 0.78, "below_conduction_band_eV": 2.83}, {"charges": "0/-1", "above_valence_band_eV": 2.08, "below_conduction_band_eV": 1.53}, {"charges": "-1/-2", "above_valence_band_eV": 2.45, "below_conduction_band_eV": 1.16}], "formation_energy_with_fermi_level_at_valence_band_top_eV": {"+2": 0.95, "+1": 1.16, "0": 1.93, "-1": 4.01, "-2": 6.46}, "formation_energy_with_fermi_level_in_mid_gap_eV": 1.93, "growth_for_these_energies": {"favours_the_defect": "most", "chemical_potentials_from_elements_at_0_K_eV": {"Se": 0.0, "Zn": -1.7}, "in_equilibrium_with": ["the phases into which the crystal would decompose, in its place", "elemental Se", "solid ZnSe from the Materials Project"]}, "opposite_growth": {"chemical_potentials_from_elements_at_0_K_eV": {"Se": -1.7, "Zn": 0.0}, "in_equilibrium_with": ["the phases into which the crystal would decompose, in its place", "elemental Zn", "solid ZnSe from the Materials Project"], "adds_to_formation_energy_eV": 3.4}, "unpaired_electrons": {"+2": 0, "+1": 1, "0": 0, "-1": 1, "-2": 0}, "capture_of_a_carrier": {"charge_before": -1, "captures": "hole", "zero_phonon_line_eV": 2.08, "relaxation_energy_eV": 0.87, "mean_phonon_energy_meV": 19, "huang_rhys_factor": 45.0, "classical_barrier_to_nonradiative_capture_eV": 0.43, "emission_peak_if_radiative_eV": 1.21, "emission_width_at_300_K_eV": 0.51}}, "structure": {"cell": {"a": 5.434, "c": 10.711}, "sites": [["Zn", "4a", 0, 0, 0], ["Be", "4b", 0, 0, 0.5], ["Se", "8d", 0.2815, 0.25, 0.125]], "relaxed_in": "r²SCAN", "starting_structure": "a calculated one, made by putting other elements into a structure from the Materials Project or the Crystallography Open Database and relaxing it with the learned potential PET-OMat"}, "ground_state": {"method": "r²SCAN", "program": "our DFT code", "energy_above_hull_meV_per_atom": 10, "magnetic_order": "none"}, "notes_on_the_results": {"notes": ["Aligned by the mean electrostatic potential, HSE06's valence-band top lies 0.34 eV below r²SCAN's, and its conduction-band bottom 0.11 eV above r²SCAN's, whose gap is 3.16 eV with the supercell's settings. Unless it is said below, a deep level stays put while those edges move, so its depth changes by that edge's shift.", "At a charge of +2, it has 4 Se at 2.57 to 2.63 Å, where Zn had 4 Se at 2.45 Å. At a charge of +1, with one unpaired electron and 83% of the atoms' spin on two Se, it has 4 Se at 2.51 to 3.00 Å, where Zn had 4 Se at 2.45 Å, and lies 0.5 Å off the site. At a charge of 0, it has 3 Se at 2.49 to 2.57 Å, where Zn had 4 Se at 2.45 Å (of which 1 Se is now 3.29 Å away), and lies 0.8 Å off the site. At a charge of −1, with one unpaired electron and 81% of the atoms' spin on two Se, it has 3 Se at 2.51 to 2.94 Å and 1 Zn at 3.03 Å, where Zn had 4 Se at 2.45 Å (of which 1 Se is now 3.32 Å away), and lies 1.0 Å off the site. At a charge of −2, it has 2 Se at 2.44 to 2.63 Å, 1 Zn at 2.53 Å and 1 Be at 2.96 Å, where Zn had 4 Se at 2.45 Å (of which 2 Se are now 3.31 Å away), and lies 1.2 Å off the site, and one Se atom has moved 0.8 Å away from the defect's site.", "These energies put the crystal 10 meV per atom above its competing phases of other formulas, which is within the functional's error, so it is taken as level with them, which narrows the chemical potentials' range or fixes them.", "At a charge of −1 the defect can capture a hole from the valence-band top, which frees 2.08 eV. The atoms then move, by 6.3 amu^½ Å in mass-weighted distance, and give 0.87 eV to phonons, so the emission peaks at 1.21 eV. Of that relaxation, 0.09 eV is the correction for the cell's size, mostly for the ions' polarisation beyond it. The motion and its forces are only those within the cell. By the forces that set off that motion, the phonons' mean energy is 19 meV, and so the Huang–Rhys factor is 45. That makes the band 0.30 eV wide at half its height in the cold, and 0.51 eV at 300 K. The two states' parabolas cross 0.43 eV up, which is the classical barrier to capture without light. Any error in HSE06's gap passes into these energies. Stiff modes rule the phonons' mean energy, so the Huang–Rhys factor is a lower bound. In our tests in GaN, this method's emission peaks were 0.15 to 0.9 eV too low.", "That near the valence-band top, and at so high a charge, (+2/+1) may not lie in the gap at all, given the error of the correction for the cell's size.", "With the Fermi level less than 0.38 eV below the conduction-band bottom its energy is below zero, so it would form until it had pushed the Fermi level back.", "The level (+2/+1) lies inside r²SCAN's own valence band, and would leave the gap if it moved with that edge to HSE06's. Only the nearest neighbours are listed, so longer bonds may be left out. HSE06 often makes so wide a gap too narrow, by a few tenths of an eV or, in the widest, by over 2 eV, so levels may lie further from one edge or both than is given, and one just inside the true gap may be missed. The edges' error also passes into the formation energies of charged states, and of those with a shallow or localised carrier."]}, "run_times": {"this_property": ["Our DFT code, r²SCAN single point (8 atoms, 75 k-points): 7 s on 4 vCPUs (AMD EPYC).", "Our DFT code, HSE06 single point with band energies (8 atoms, 32 k-points, bands at 1 k-point): 26 s on 16 vCPUs (AMD EPYC).", "Our DFT code, r²SCAN single point with band energies (8 atoms, 147 k-points, bands at 4 k-points): 8 s on 4 vCPUs (AMD EPYC).", "Our DFT code, r²SCAN DFPT Γ-point phonons, permittivity and Born charges with their ground state (8 atoms, 75 k-points, further k-points of its own for the field's response): 17 s on 16 vCPUs (AMD EPYC).", "pydefect, finite-size charge corrections, 26 runs: 2 to 3 s each on 4 vCPUs, summing to 64 s.", "Its runs, timed or not, include those on the perfect crystal, and any on an element, but not those behind its hull of competing phases."]}}